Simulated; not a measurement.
{"formula": "Cs2ThCl6", "space_group": "P-3m1", "property": "large polarons", "method": {"name": "r²SCAN+rVV10, by Fröhlich's model and Feynman's solution of it, from the band masses, the Born charges and the vibrations at Γ, with the response to a field in r²SCAN", "program": "dft", "known_error": "In our tests on six simple semiconductors and halides, the electrons' coupling lay within 20% of the value that follows from measurements in five (listed by Devreese, arXiv:cond-mat/0004497) and was half of it in CuCl (whose measured phonon we took from memory), and holes, edges of d or f bands and compounds of Pb, Bi or Po weren't tested."}, "notes": ["Spin–orbit coupling is left out. Where an edge is made of the levels of Th, other than s levels, it can change that carrier's mass severalfold, and the other values change with the mass.", "Masses are in electron masses, at the polar phonons' energy from each band edge, and α is the Fröhlich coupling. The model leaves out short-range forces, which can trap a carrier whatever its α.", "Here k is in the reciprocal vectors of the cell that is given.", "The remaining notes are on the crystal's structure and ground state.", "A real form can lie above another if it is made at high pressure or temperature. DFT can also misrank two forms, as r²SCAN puts rutile above anatase, and hcp Co above bcc.", "The gap of a halide in r²SCAN+rVV10 is typically 25 to 35% too narrow, by our tests."], "caution": "The crystal's structure or ground state is in some doubt; see the notes after the results.", "values": {"electron_frohlich_coupling": 25.7, "electron_polaron_binding_meV": null, "electron_polaron_mass_m_e": null, "hole_frohlich_coupling": null, "hole_polaron_binding_meV": null, "hole_polaron_mass_m_e": null, "mean_longitudinal_polar_phonon_meV": 19}, "structure": {"cell": {"a": 7.541, "c": 5.972}, "sites": [["Cs", "2d", "1/3", "2/3", 0.2624], ["Th", "1a", 0, 0, 0], ["Cl", "6i", 0.1718, 0.8282, 0.754]], "relaxed_in": "r²SCAN+rVV10", "starting_structure": "a measured one from the Crystallography Open Database"}, "ground_state": {"method": "r²SCAN+rVV10", "program": "dft", "energy_above_hull_meV_per_atom": 14, "magnetic_order": "none"}, "notes_on_the_results": {"notes": ["ε∞ is 2.83 and ε₀ is 6.68, and 1/ε∞ − 1/ε₀, as a mean over directions, is 0.204. The longitudinal polar modes that screen most lie between 9 and 37 meV. One mean stands for them only roughly.", "Electrons, at A: the conductivity mass is 25, and α uses ⟨√m⟩² = 20. Summed over the polar modes, α is 25.74, and with a mean phonon of 19 meV the length √(ħ/2mω) is 3.2 Å. The polaron is bound by 1380 meV, and its mass is 220000. The polaron's binding and mass count as no value, since so strongly coupled a carrier may well trap itself and hop, which a large polaron's model doesn't describe. Many carriers would lie further from the edge than the band was followed, so the conductivity mass and the polaron's mass are rough.", "Holes, at Γ: the conductivity mass is 1.9, and α uses ⟨√m⟩² = 2.2. Summed over the polar modes, α is 8.41, and with a mean phonon of 19 meV the length √(ħ/2mω) is 9.6 Å. The polaron is bound by 196 meV, and its mass is 81. The polaron's binding and mass are unsure, since so strongly coupled a carrier may well trap itself and hop, which a large polaron's model doesn't describe. The conductivity mass and the polaron's mass are unsure, since they depend on how the band is interpolated and averaged between the calculated directions. None of these numbers for the holes counts as a value, since their band is so far from a parabola that the conductivity mass may be far too light, and since in r²SCAN+rVV10 another valley at a point near k = (0, 0.32, 0.33), or a flat stretch of the band, lies within 0.05 eV of their edge, and the model leaves that out.", "Each band within 0.12 eV of an edge is calculated out to 0.4 Å⁻¹ from it, and interpolated smoothly between the calculated directions. The conductivity mass is from the carriers' mean squared speed in those bands, by Boltzmann's weights. Their kT is set to two fifths of the phonons' energy, so that a parabolic band's current would be carried at that energy.", "For the coupling and the range of masses, a band is taken as a parabola in each direction, which understates α and the polaron's mass where it flattens further out. Where it doesn't reach the phonons' energy, the parabola is fitted where it comes nearest to that, and is rough. In the coupling, a split-off band counts by its Boltzmann factor at 300 K, or is left out if it's over 0.04 eV away and flat in some direction. A polaron's mass is the conductivity mass times the factor that Feynman's whole solution gives for the ellipsoid that best fits its band.", "The remaining notes are on the crystal's structure and ground state.", "The crystal lies 14 meV per atom above another structure of this formula, one from our own calculations in space group C2/c."]}, "run_times": {"this_property": ["r²SCAN+rVV10 finite-difference Γ-point phonons with their ground state (9 atoms, 36 k-points): 28 s on 16 vCPUs (AMD EPYC).", "r²SCAN DFPT permittivity and Born charges with their ground state (9 atoms, 36 k-points, further k-points of its own for the field's response): 19 s on 4 vCPUs (AMD EPYC).", "r²SCAN+rVV10 single point with band energies, 2 runs (9 atoms, 36 k-points, bands at 56 k-points): 7 to 8 s each on 16 vCPUs (AMD EPYC).", "r²SCAN+rVV10 single point with band energies, 3 runs (9 atoms, 36 k-points): from 8 s to 12 s (both of those: bands at 16 k-points) on 4 vCPUs (AMD EPYC), summing to 30 s.", "Together these used 15 vCPU-minutes."]}}